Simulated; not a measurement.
{"formula": "Rb3(B12H12)Br", "space_group": "R-3m", "property": "Seebeck coefficient against doping and temperature", "of": {"carriers": "electrons"}, "method": {"name": "Boltzmann equation at a constant relaxation time, on r²SCAN's bands with spin–orbit coupling", "program": "The DFT code and BoltzTraP2 26.3.1", "known_error": "In our only tests with gaps over 1 eV in r²SCAN, on three oxides and TiCoSb, whose gaps reach 2.2 eV, it fell short of all 14 measured coefficients, typically by a third."}, "notes": ["BoltzTraP2 interpolated the bands from 76 k-points that symmetry leaves distinct, and misses further points near the edges by about 1 meV.", "Each mass is that of one parabolic band with as many electrons and the same conductivity or Seebeck coefficient.", "The values without an axis are for grains of all orientations side by side.", "While one sign of carrier conducts, the coefficient depends on how the relaxation time changes with energy, and not on its length. The second set of values has scattering in proportion to the density of states, which in doped crystals missed measurements by more, nearly always falling short, and sometimes had the wrong sign.", "Doping only moves the Fermi level in the static crystal's bands, which is crude at 10²¹ per cm³. Phonon drag and polarons are left out, and whether the crystal can be so doped or so heated isn't calculated.", "The remaining notes are on the crystal's structure and ground state.", "The gap in r²SCAN is typically 20 to 30% too narrow, by our tests."], "caution": "Some of these results are doubtful; see the notes after them.", "structure": {"cell": {"a": 10.175, "c": 11.386}, "sites": [["Rb", "9d", 0.5, 0, 0.5], ["B", "18h", 0.058, 0.942, 0.3822], ["B", "18h", 0.0941, 0.9059, 0.528], ["H", "18h", 0.0991, 0.9009, 0.2988], ["H", "18h", 0.1608, 0.8392, 0.5493], ["Br", "3a", 0, 0, 0]], "relaxed_in": "r²SCAN", "starting_structure": "a calculated one from the Materials Project"}, "values": {"net_doping_per_cm3": [1e+18, 1e+19, 1e+20, 1e+21], "seebeck_coefficient_microvolt_per_K": {"300 K": [-385, -196, -60, null], "600 K": [-475, -280, -111, null], "900 K": [-531, -335, -156, null]}, "seebeck_coefficient_with_scattering_by_density_of_states_microvolt_per_K": {"300 K": [-335, -154, -37, null], "600 K": [-426, -233, -74, null], "900 K": [-476, -280, -103, null]}, "seebeck_coefficient_by_axis_microvolt_per_K": {"a": {"300 K": [-385, -196, -60, null], "600 K": [-476, -281, -112, null], "900 K": [-531, -335, -156, null]}, "c": {"300 K": [-384, -195, -59, null], "600 K": [-474, -279, -110, null], "900 K": [-530, -334, -155, null]}}, "conductivity_over_relaxation_time_1e18_per_ohm_m_s": {"300 K": [0.064, 0.64, 6.1, null], "600 K": [0.063, 0.62, 6.0, null], "900 K": [0.06, 0.6, 5.8, null]}, "conductivity_over_relaxation_time_by_axis_1e18_per_ohm_m_s": {"a": {"300 K": [0.068, 0.67, 6.4, null], "600 K": [0.066, 0.66, 6.3, null], "900 K": [0.064, 0.64, 6.1, null]}, "c": {"300 K": [0.058, 0.58, 5.4, null], "600 K": [0.056, 0.56, 5.3, null], "900 K": [0.054, 0.53, 5.1, null]}}, "fermi_level_above_the_conduction_band_bottom_eV": {"300 K": [-0.05, 0.02, 0.17, null], "600 K": [-0.16, -0.03, 0.16, null], "900 K": [-0.28, -0.1, 0.14, null]}, "conductivity_mass_in_electron_masses": {"300 K": [0.44, 0.44, 0.46, null], "600 K": [0.45, 0.45, 0.47, null], "900 K": [0.47, 0.47, 0.49, null]}, "seebeck_mass_in_electron_masses": {"300 K": [0.43, 0.43, 0.44, null], "600 K": [0.43, 0.44, 0.44, null], "900 K": [0.45, 0.45, 0.46, null]}, "highest_power_factor_over_relaxation_time_1e10_W_per_m_K2_s": {"300 K": 2.7, "600 K": 9.2, "900 K": 19}, "doping_at_that_power_factor_per_cm3": {"300 K": 3e+19, "600 K": 6e+20, "900 K": 7e+20}, "seebeck_coefficient_at_that_power_factor_microvolt_per_K": {"300 K": -128, "600 K": -55, "900 K": -77}, "with_a_coefficient_of_at_least_100_microvolt_per_K": {"highest_power_factor_over_relaxation_time_1e10_W_per_m_K2_s": {"600 K": 7.5, "900 K": 15}, "doping_at_that_power_factor_per_cm3": {"600 K": 7e+19, "900 K": 3e+20}, "seebeck_coefficient_at_that_power_factor_microvolt_per_K": {"600 K": -135, "900 K": -100}}, "gap_of_these_bands_eV": 5.33}, "ground_state": {"method": "r²SCAN", "program": "dft", "energy_above_hull_meV_per_atom": 0, "magnetic_order": "none"}, "notes_on_the_results": {"notes": ["The bands have a gap of 5.33 eV, against a gap of 5.44 eV without spin–orbit coupling.", "Within 0.3 eV of their bottom, the conduction bands have minima at Γ (one valley).", "A null Seebeck coefficient at one doping is where the Fermi level would lie over 0.5 eV beyond the gap, which wasn't calculated.", "The highest power factor is sought among the dopings of 10¹⁷ to 10²¹ per cm³ that give the coefficient the carriers' own sign, and leave the Fermi level within 0.5 eV of the gap. At 600 and 900 K it is still rising at one of those limits. At 600 and 900 K its coefficient is under 100 μV/K in size, so the carriers' own conduction of heat would leave a poor thermoelectric."]}, "run_times": {"this_property": ["r²SCAN+SOC single point with band energies, 3 runs (28 atoms, 32 k-points): from 8 s (bands at 22 k-points) to 23 s (bands at 63 k-points) on 16 vCPUs, summing to 41 s.", "BoltzTraP2, band interpolation and Boltzmann transport (28 atoms, 16 bands, 76 irreducible k-points): 4 s on 4 vCPUs (Intel Xeon).", "BoltzTraP2, band interpolation and search for valleys (28 atoms, 16 bands, 76 irreducible k-points): 2 s on 4 vCPUs (Intel Xeon).", "Together these used 11 vCPU-minutes."]}}